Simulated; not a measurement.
{"formula": "NaCuPaS3", "space_group": "Cmcm", "property": "orbital make-up of the electronic states", "method": {"name": "r²SCAN, with Löwdin's projections of the states", "program": "our DFT code", "known_error": "In our tests on 61 crystals, our DFT code and VASP agreed within 0.05 eV on a centre and 1 point on a share nine times in ten, but another choice of orbitals often changes a share by 10 to 60% of itself, and typically moves a centre by 0.1 eV, or by 0.3 for an early metal's d and 0.7 for a metal's p."}, "notes": ["Our DFT code projects the states on free atoms' orbitals, made orthogonal by Löwdin's method, and our own script averages over energy, so counts and shares are approximate.", "A shell's centre is the mean energy of the middle 80% of its filled states, over all its element's atoms, and its marks are the means around their 10% and 90% points. Its count includes its share of the bonds, so a formally empty shell has one too.", "Energies are from the valence-band top, and states are counted down to −12 eV, or −17 for Pa 6d and S 3p. A shell may have gaps between its marks, so its centre is a mean and needn't be a level. Weight in a distant band can pull a mark far out, and the centre too.", "In reality the 5f states of Pa are much changed by spin–orbit coupling and by correlation, which are left out, so their figures are only a rough guide.", "The shares of the highest filled and the lowest empty state are means over any states that are degenerate with them. Those within 0.3 eV can differ, since a flatter band nearby can outweigh that state.", "The rest of the states lies in shells that aren't named, such as most elements' outer s, or in no orbital, as between the atoms. Most metals' empty p shells aren't projected on, so their neighbours' counts and shares take in part of that weight.", "The d shell of Pa is wide enough to take in part of the neighbours' states, so its weight in the filled states can be too high.", "The remaining notes are on the crystal's structure and ground state.", "Few compounds of Pa have been made, so a missing competing phase is likelier than usual.", "A partly filled 5f shell has several states in r²SCAN, and a calculation can end in one that is up to 0.1 eV per atom above the lowest, with another gap and another ranking of the magnetic orders.", "r²SCAN puts the filled 5f levels of protactinium too high and the empty ones too low, so the real gap may be much wider than r²SCAN's.", "With spin–orbit coupling a gap in r²SCAN is usually too narrow, so it needn't be nearer the real one than the gap without.", "r²SCAN can choose the wrong magnetic order, or give one to a crystal that really has none."], "caution": "The crystal's structure or ground state is in some doubt; see the notes after the results.", "structure": {"cell": {"a": 3.972, "b": 12.787, "c": 10.443}, "sites": [["Na", "4c", 0, 0.2506, 0.25], ["Cu", "4c", 0, 0.527, 0.25], ["Pa", "4a", 0, 0, 0], ["S", "4c", 0, 0.9238, 0.25], ["S", "8f", 0, 0.3658, 0.5738]], "relaxed_in": "r²SCAN", "starting_structure": "a calculated one from the Open Quantum Materials Database"}, "values": {"filled_shells": {"Cu 3d": {"electrons_per_atom": 9.7, "centre_eV": -3.14, "lower_mark_eV": -4.7, "upper_mark_eV": -1.9}, "Pa 6d": {"electrons_per_atom": 2.5, "centre_eV": null, "lower_mark_eV": null, "upper_mark_eV": -2.5}, "Pa 5f": {"electrons_per_atom": 1.9, "centre_eV": -1.25, "lower_mark_eV": -4.2, "upper_mark_eV": 0.0}, "S 3p": {"electrons_per_atom": 4.7, "centre_eV": -4.03, "lower_mark_eV": -5.6, "upper_mark_eV": -2.1}}, "shares_within_0.3_eV_of_the_valence_band_top_percent": {"Pa 5f": 96, "Cu 3d": 2, "S 3p": 1, "the rest": 1}, "shares_within_0.3_eV_of_the_conduction_band_bottom_percent": {"Pa 5f": 72, "Pa 6d": 16, "S 3p": 5, "Cu 3d": 1, "the rest": 6}, "shares_of_the_highest_filled_state_percent": {"Pa 5f": 96, "Cu 3d": 2, "S 3p": 2}, "shares_of_the_lowest_empty_state_percent": {"Pa 5f": 70, "Pa 6d": 20, "S 3p": 4, "Cu 3d": 1, "the rest": 5}}, "ground_state": {"method": "r²SCAN", "program": "our DFT code", "energy_above_hull_meV_per_atom": 14, "magnetic_order": "antiferromagnetic"}, "notes_on_the_results": {"notes": ["Part of Pa 6d lies far down, among the s bands, which pull its lower mark down to −13.8 eV, and can pull its centre too, which comes out at −5.76 eV, so neither is given as a value.", "The remaining notes are on the crystal's structure and ground state.", "The ground state's moments on protactinium are the spins alone, without the orbital moments that spin–orbit coupling brings. The real moments on protactinium, and their order, may be quite different, or they may vanish.", "Against the structure on which the magnetic orders were first compared, the lowest one's relaxation strains the crystal by up to 2.9%."]}, "run_times": {"this_property": ["Our DFT code, r²SCAN single point with density of states (24 atoms, 60 k-points, 432-point k-mesh for the density of states, spin-polarised): 7.6 min on 16 vCPUs (Intel Xeon)."]}}